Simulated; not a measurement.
{"formula": "CaMgSi2O6", "space_group": "C2/c", "property": "the elastic constants, and the bulk, shear and Young's moduli", "method": {"name": "small strains, starting from the crystal as relaxed in LDA", "program": "our DFT code", "run_in": "LDA", "as_run": ["Our DFT code strained the relaxed crystal, in LDA."], "by_quantity": ["bulk modulus: LDA, Hill's mean"], "in_general": "The cell is strained slightly along each independent direction, its atoms are relaxed, and the elastic constants are read from the stresses, in the ground state's own method and magnetic order. The moduli are Hill's means for a dense polycrystal at 0 K. They say how a perfect crystal gives at first, and nothing of when it yields or breaks. Our DFT code, VASP or ABINIT gives the forces and stresses, and our own scripts fit the constants to them. Outside our DFT code they also relax the atoms, and they correct VASP's stress for its cutoff."}, "notes": ["Our DFT code strained the relaxed crystal, in LDA."], "values": {"bulk_modulus_in_GPa": 121, "shear_modulus_in_GPa": 73, "Young's_modulus_in_GPa": 182}, "structure": {"cell": {"a": 9.653, "b": 8.758, "c": 5.202, "beta": 105.75}, "sites": [["Ca", "4e", 0, 0.1975, 0.25], ["Mg", "4e", 0, 0.59, 0.25], ["Si", "8f", 0.2134, 0.095, 0.7695], ["O", "8f", 0.1146, 0.4108, 0.1422], ["O", "8f", 0.1377, 0.2538, 0.6752], ["O", "8f", 0.1476, 0.0198, 0.0054]], "relaxed_in": "LDA", "starting_structure": "a measured one from the Crystallography Open Database"}, "notes_on_the_results": {"notes": ["Elastic constants in GPa (atoms relaxed under strains of about 1%, x along a and y in the plane of a and b): C₁₁ = 224, C₁₂ = 83.5, C₁₃ = 66.4, C₂₂ = 187, C₂₃ = 66.6, C₃₃ = 277, C₄₄ = 80.6, C₅₅ = 57.4, C₆₆ = 80.2, C₁₅ = 19.7, C₂₅ = 12.6, C₃₅ = 22.2, C₄₆ = 4.6.", "A polycrystal, by Hill's mean: bulk modulus 121 GPa, shear modulus 73.0 GPa, Young's modulus 182 GPa, Poisson's ratio 0.25."]}, "run_times": {"this_calculation": ["Our DFT code, LDA relaxation in a fixed cell for the elastic constants, 9 runs (20 atoms, 90 k-points): from 6 s (3 steps) to 27 s (7 steps) on 16 vCPUs (AMD EPYC), summing to 2.8 min."]}}